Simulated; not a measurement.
{"formula": "LaIrIn2Bi", "space_group": "P4/mmm", "property": "plasma frequency and Fermi velocity", "method": {"name": "r²SCAN+rVV10", "program": "The DFT code and BoltzTraP2 26.3.1", "known_error": "In our tests on 28 metals, its plasma frequencies missed the measured ones by 13% in the median and were mostly too high, most of all in the magnets Fe and FeSn, at 1.7 and 2.6 times the measured."}, "notes": ["BoltzTraP2 interpolated the bands from 896 irreducible k-points. The sums over the Fermi surface are at 300 K, without spin–orbit coupling. The plasma frequency is Drude's, unscreened. All electrons are taken to have one mean free path λ, which isn't calculated. Correlations that make electrons heavier are left out."], "caution": "The crystal's structure or ground state is in some doubt; see the notes after the results.", "structure": {"cell": {"a": 5.136, "c": 5.435}, "sites": [["La", "1a", 0, 0, 0], ["Ir", "1b", 0, 0, 0.5], ["In", "2e", 0, 0.5, 0.5], ["Bi", "1c", 0.5, 0.5, 0]], "relaxed_in": "r²SCAN+rVV10", "starting_structure": "a calculated one from the Alexandria database"}, "values": {"plasma_frequency_eV": 3.85, "rms_fermi_velocity_1e5_m_per_s": 5.23, "resistivity_times_mean_free_path_1e-16_ohm_m2": 19.3, "lowest_plasma_frequency_eV": 3.71, "highest_plasma_frequency_eV": 3.91, "resistivity_times_mean_free_path_along_best_axis_1e-16_ohm_m2": 18.6, "resistivity_times_mean_free_path_along_worst_axis_1e-16_ohm_m2": 19.7}, "ground_state": {"method": "r²SCAN+rVV10", "program": "dft", "energy_above_hull_meV_per_atom": 134, "magnetic_order": "none"}, "notes_on_the_results": {"notes": ["The plasma frequency is 3.91 eV in the ab plane and 3.71 along c, with a root mean square of 3.85. On their own k-mesh, these sums have 0.59 states per eV and atom at the Fermi level.", "The resistivity times λ is 19.7 × 10⁻¹⁶ Ω m² in the ab plane and 18.6 along c, with a harmonic mean of 19.3.", "The remaining notes are on the crystal's structure and ground state.", "Spin–orbit coupling takes the ground state's density of states at the Fermi level from 0.62 to 0.87 per eV per atom. So large a change may come from a sharp peak, and is then unreliable."]}, "run_times": {"this_property": ["r²SCAN+rVV10 single point with band energies, 2 runs (5 atoms, 320 k-points): 13 s (bands at 60 k-points) and 15 s (bands at 147 k-points) on 4 vCPUs (AMD EPYC).", "r²SCAN+rVV10 single point with band energies, 5 runs (5 atoms, 320 k-points): from 8 s (bands at 320 k-points) to 13 s (bands at 896 k-points) on 16 vCPUs (AMD EPYC), summing to 47 s.", "BoltzTraP2, band interpolation and Boltzmann transport, 4 runs (5 atoms, 5 bands): from 6 s (60 irreducible k-points) to 11 s (896 irreducible k-points) on 4 vCPUs (AMD EPYC), summing to 30 s.", "Together these used 16 vCPU-minutes."]}}